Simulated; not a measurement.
{"formula": "Ca2SbS", "space_group": "R-3m", "property": "plasma frequency and Fermi velocity", "method": {"name": "r²SCAN+rVV10", "program": "The DFT code and BoltzTraP2 26.3.1", "known_error": "In our tests on 28 metals, its plasma frequencies missed the measured ones by 13% in the median and were mostly too high, most of all in the magnets Fe and FeSn, at 1.7 and 2.6 times the measured."}, "notes": ["BoltzTraP2 interpolated the bands from 540 irreducible k-points. The sums over the Fermi surface are at 300 K, without spin–orbit coupling. The plasma frequency is Drude's, unscreened. All electrons are taken to have one mean free path λ, which isn't calculated. Correlations that make electrons heavier are left out."], "caution": "Some of these results are doubtful; see the notes after them.", "structure": {"cell": {"a": 4.027, "c": 22.821}, "sites": [["Ca", "6c", 0, 0, 0.2378], ["Sb", "3a", 0, 0, 0], ["S", "3b", 0, 0, 0.5]], "relaxed_in": "r²SCAN+rVV10", "starting_structure": "a calculated one from the Alexandria database"}, "values": {"plasma_frequency_eV": 3.72, "rms_fermi_velocity_1e5_m_per_s": 6.01, "resistivity_times_mean_free_path_1e-16_ohm_m2": 23.4, "lowest_plasma_frequency_eV": 0.18, "highest_plasma_frequency_eV": 4.55, "resistivity_times_mean_free_path_along_best_axis_1e-16_ohm_m2": 15.6, "resistivity_times_mean_free_path_along_worst_axis_1e-16_ohm_m2": null}, "ground_state": {"method": "r²SCAN+rVV10", "program": "dft", "energy_above_hull_meV_per_atom": 108, "magnetic_order": "none"}, "notes_on_the_results": {"notes": ["The plasma frequency is 4.55 eV in the ab plane and 0.18 along c, with a root mean square of 3.72. On their own k-mesh, these sums have 0.39 states per eV and atom at the Fermi level.", "The resistivity times λ is 15.6 × 10⁻¹⁶ Ω m² in the ab plane and 7100 along c, with a harmonic mean of 23.4. A product of over 999 isn't given as a value, since it is only rough, and the k-mesh's noise can make it far too low.", "A plasma frequency under 0.2 eV may be mostly the k-mesh's noise."]}, "run_times": {"this_property": ["r²SCAN+rVV10 single point with band energies, 4 runs (4 atoms, 400 k-points): from 9 s (bands at 80 k-points) to 20 s (bands at 320 k-points) on 4 vCPUs, summing to 60 s.", "r²SCAN+rVV10 single point with band energies (4 atoms, 400 k-points, bands at 540 k-points): 7 s on 16 vCPUs (AMD EPYC).", "BoltzTraP2, band interpolation and Boltzmann transport, 3 runs (4 atoms, 2 bands): from 4 s (80 irreducible k-points) to 5 s (540 irreducible k-points) on 4 vCPUs (AMD EPYC), summing to 13 s.", "Together these used 6.7 vCPU-minutes."]}}